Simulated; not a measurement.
{"formula": "LaS", "space_group": "Fm-3m", "property": "the optical frequencies, with the atoms that move in each", "method": {"name": "lattice dynamics at Γ, starting from the crystal as relaxed in BEEF-vdW", "program": "VASP 6.6.1", "run_in": "BEEF-vdW", "as_run": ["VASP calculated the vibrations at Γ from displacements in BEEF-vdW, for the relaxed crystal."], "in_general": "The harmonic frequencies at the zone centre of the primitive cell are calculated in the ground state's own method and magnetic order, for a metal or an insulator. They leave out the longitudinal shift, anharmonicity and the rest of the zone, so they can't show that a crystal is stable. Against 15 or more crystals' measurements, r²SCAN's and HSE06's highest frequency was typically 2 or 3% off, more if soft. Our DFT code gives the force constants, or VASP the forces on displaced atoms, from which our own scripts take them. The scripts impose the crystal's symmetry and the acoustic sum rule, and find the modes."}, "notes": ["VASP calculated the vibrations at Γ from displacements in BEEF-vdW, for the relaxed crystal."], "structure": {"cell": {"a": 5.908}, "sites": [["La", "4a", 0, 0, 0], ["S", "4b", 0.5, 0.5, 0.5]], "relaxed_in": "BEEF-vdW", "starting_structure": "a measured one from the Crystallography Open Database"}, "values": {"lowest_optical_vibration_at_Γ_in_cm⁻¹": 248, "highest_vibration_at_Γ_without_the_longitudinal_shift_in_cm⁻¹": 248}, "notes_on_the_results": {"notes": ["Optical vibrations at Γ in cm⁻¹: 248 (×3). Its kinetic energy is 81% S and 19% La.", "Each element's frequency in cm⁻¹, if one of its atoms moved in every primitive cell, all in step, with the other atoms held, as a root mean square over sites and directions: La 107 and S 223. The root mean square of all the frequencies at Γ, with the three acoustic ones as zero, is 175 cm⁻¹."]}, "run_times": {"this_calculation": ["VASP, BEEF-vdW forces in one displaced cell for Γ phonons, 2 runs (2 atoms, 16×16×16 k-mesh): 64 to 76 s each on 16 vCPUs."]}}